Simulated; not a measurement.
{"formula": "Pd7SbP2", "space_group": "I4/mmm", "property": "orbital make-up of the electronic states", "method": {"name": "r²SCAN, with Löwdin's projections of the states", "program": "our DFT code", "known_error": "In our tests on 61 crystals, our DFT code and VASP agreed within 0.05 eV on a centre and 1 point on a share nine times in ten, but another choice of orbitals often changes a share by 10 to 60% of itself, and typically moves a centre by 0.1 eV, or by 0.3 for an early metal's d and 0.7 for a metal's p."}, "notes": ["Our DFT code projects the states on free atoms' orbitals, made orthogonal by Löwdin's method, and our own script averages over energy, so counts and shares are approximate.", "A shell's centre is the mean energy of the middle 80% of its filled states, over all its element's atoms, and its marks are the means around their 10% and 90% points. Its count includes its share of the bonds, so a formally empty shell has one too.", "Energies are from the Fermi level, and states are counted down to −12 eV, or −17 for Sb 5s, Sb 5p and P 3p. A shell may have gaps between its marks, so its centre is a mean and needn't be a level. Weight in a distant band can pull a mark far out, and the centre too.", "Densities of states are of both spins, and are converged to about 5%, except beside narrow peaks and in dips. Those at the Fermi level are averaged over about 0.1 eV, so beside a steep edge they take in its tail.", "The rest of the states lies in shells that aren't named, such as most elements' outer s, or in no orbital, as between the atoms. Most metals' empty p shells aren't projected on, so their neighbours' counts and shares take in part of that weight.", "These states are calculated without spin–orbit coupling, which would split Sb 5p."], "structure": {"cell": {"a": 4.006, "c": 19.51}, "sites": [["Pd", "2a", 0, 0, 0], ["Pd", "4d", 0, 0.5, 0.25], ["Pd", "8g", 0, 0.5, 0.1071], ["Sb", "2b", 0, 0, 0.5], ["P", "4e", 0, 0, 0.1739]], "relaxed_in": "r²SCAN", "starting_structure": "a calculated one from the Alexandria database"}, "values": {"filled_shells": {"Pd 4d": {"electrons_per_atom": 9.2, "centre_eV": -3.52, "lower_mark_eV": -5.8, "upper_mark_eV": -1.7}, "Sb 5s": {"electrons_per_atom": 1.6, "centre_eV": -10.01, "lower_mark_eV": -11.4, "upper_mark_eV": -2.0}, "Sb 5p": {"electrons_per_atom": 3.3, "centre_eV": -4.52, "lower_mark_eV": -6.5, "upper_mark_eV": -0.7}, "P 3p": {"electrons_per_atom": 3.5, "centre_eV": -5.48, "lower_mark_eV": -7.1, "upper_mark_eV": -1.2}}, "states_at_the_fermi_level_per_eV_per_atom": 0.48, "mean_states_per_eV_per_atom_in_ranges_from_the_fermi_level": {"−1.5 to 0 eV": 0.44, "−0.3 to 0 eV": 0.49, "0 to 0.3 eV": 0.45, "0 to 1.5 eV": 0.45}, "shares_at_the_fermi_level_percent": {"Pd 4d": 54, "P 3p": 21, "Sb 5p": 10, "Sb 5s": 3, "the rest": 12}, "states_at_the_fermi_level_per_eV_per_atom_of_its_element": {"Pd 4d": 0.37, "Sb 5s": 0.13, "Sb 5p": 0.5, "P 3p": 0.51}}, "ground_state": {"method": "r²SCAN", "program": "our DFT code", "energy_above_hull_meV_per_atom": 20, "magnetic_order": "none"}, "notes_on_the_results": {"notes": ["Within 1.5 eV of the Fermi level the density of states, per eV and atom and averaged over about 0.1 eV, is highest (0.70) at the lower end of that range. Within 1.5 eV of the Fermi level it is lowest (0.30) at −0.95 eV."]}, "run_times": {"this_property": ["Our DFT code, r²SCAN single point with density of states (10 atoms, 9×9×9 k-mesh, 17×17×17 k-mesh for the density of states): 30 s on 16 vCPUs (AMD EPYC)."]}}